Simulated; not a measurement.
{"formula": "Cs2AgBiCl6", "space_group": "Fm-3m", "property": "band gap", "method": {"name": "HSE06, without phonons or spin–orbit coupling, but for the values that name the coupling", "program": "dft", "known_error": "In our tests on 56 compounds of Tl, Pb or Bi, HSE06 without spin–orbit coupling missed the measured gap by 0.5 eV on average, and was usually too wide."}, "notes": ["HSE06's band edges were sought on its k-mesh, at points where the ground state's bands lie at or near their edges, and where its own levels pointed to a narrower gap. So a place that symmetry doesn't fix is usually taken from those bands, and is only rough.", "The change that spin–orbit coupling makes to the gap is from HSE06 made self-consistent with it.", "In our tests on 16 gaps under 4 eV, HSE06 with the coupling was 0.2 eV narrower than measured on average, and it can be 1 eV narrower in an ionic crystal.", "Coordinates of k are in the reciprocal axes of the conventional cell."], "values": {"band_gap_eV": 2.76, "gap_type": "indirect", "valence_top_at": "X", "conduction_bottom_at": "L", "least_direct_gap_eV": 3.83, "least_direct_gap_at": "near k = (0.78, 0.44, 0.22)", "band_gap_with_spin_orbit_eV": 2.27, "least_direct_gap_with_spin_orbit_eV": 2.76}, "measured": ["The measured optical gap is 2.77 eV, at an unstated temperature, taken here to be of the form with space group Fm-3m (Gray et al., Journal of Materials Chemistry C, 2019).", "Another published value of the optical gap is 2.5 eV, from a Tauc plot for an indirect gap, at an unstated temperature, by diffuse reflectance, on a single crystal, taken here to be of the form with space group Fm-3m (Choudhary et al., Scientific Reports, 2025).", "A measured optical gap includes the effect of vibrations, which usually narrow it, by as much as 1 eV in the widest gaps. The exciton's binding lowers it too, and only some calculations include that. It can lie above a calculated one where the gap is indirect or forbidden, or where it is read from a Tauc plot, which depends on the kind of transition that is assumed.", "Measured: band gap 2.77 eV (elpasolite (double perovskite), powder, indirect).", "Measured: band gap 2.8 eV (indirect)."], "structure": {"cell": {"a": 10.719}, "sites": [["Cs", "8c", 0.25, 0.25, 0.25], ["Ag", "4a", 0, 0, 0], ["Bi", "4b", 0.5, 0.5, 0.5], ["Cl", "24e", 0.2486, 0, 0]], "relaxed_in": "r²SCAN+rVV10", "starting_structure": "a measured one from the Crystallography Open Database"}, "ground_state": {"method": "r²SCAN+rVV10", "program": "dft", "energy_above_hull_meV_per_atom": 0, "band_gap_eV": 2.13, "band_gap_with_spin_orbit_eV": 1.7, "magnetic_order": "none"}, "run_times": {"this_property": ["HSE06 single point with band energies, 2 runs (10 atoms): 12 s (16 k-points, bands at 2 k-points) and 15 s (3×3×3 k-mesh, bands at 4 k-points) on 16 vCPUs.", "HSE06+SOC single point with band energies (10 atoms, 16 k-points, bands at 2 k-points): 80 s on 16 vCPUs (AMD EPYC).", "Together these used 29 vCPU-minutes."]}}